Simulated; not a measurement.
{"formula": "MoS2", "space_group": "P-3m1", "property": "relaxed structure and formation energy", "method": {"name": "r²SCAN+rVV10", "program": "dft", "known_error": "On layered crystals in our tests, it missed measured formation enthalpies by 0.08 eV per atom and volumes by 1.9% on average. Its competing phases and elements may have used any of our builds. Put on one zero, their energies agreed within 0.13 meV per atom in nine of ten, but about one magnetic run in fifty ended in another state."}, "notes": ["A learned potential took the relaxation's first steps, and DFT finished it. No distortion of lower symmetry was looked for, except any that an order of spins or orbitals brings, so the crystal may be unstable against one.", "The hull is built from a list of measured and predicted phases of these elements, in the same method. Most of those were relaxed by a learned potential and then loosely by DFT, which in a few left the potential's cell as it was.", "In our tests the cohesive energies of 22 transition metals missed by 0.4 eV per atom on average, and a compound carries its elements' errors in proportion.", "The states at the Fermi level are averaged over about 0.1 eV.", "The formation energy is relative to bcc Mo and orthorhombic S₈."], "structure": {"cell": {"a": 3.219, "c": 5.971}, "sites": [["Mo", "1a", 0, 0, 0], ["S", "2d", "1/3", "2/3", 0.259]], "relaxed_in": "r²SCAN+rVV10", "before_relaxation": {"source": "a calculated one from the Open Quantum Materials Database", "space_group": "P-3m1", "cell": {"a": 3.197, "c": 6.183}, "sites": [["Mo", "1a", 0, 0, 0], ["S", "2d", "1/3", "2/3", 0.2557]]}}, "values": {"formation_energy_eV_per_atom": -0.699, "energy_above_hull_meV_per_atom": 293, "cohesive_energy_eV_per_atom": 4.75, "band_gap_eV": 0.0, "states_at_fermi_level_per_eV_per_atom": 0.36, "unenhanced_sommerfeld_coefficient_mJ_per_K2_per_mol_of_atoms": 0.86, "density_g_per_cm3": 4.96, "volume_Å3_per_atom": 17.86, "magnetic_order": "none", "dimensions_of_bonding": 2, "is_polar": false, "nearest_neighbours_Å": {"Mo–S": 2.42}, "neighbours": {"Mo": "6 S at 2.42 Å and 6 Mo at 3.22 Å [MoS₆ octahedron, angles 83 to 97°]", "S": "3 Mo at 2.42 Å"}, "lowest_mixture_of_other_formulas": [{"formula": "Mo5S8", "space_group": "C2/m", "share_of_atoms": 0.867, "formation_energy_eV_per_atom": -0.846, "structure_is_by_analogy": true}, {"formula": "S", "share_of_atoms": 0.133}], "energy_above_that_mixture_meV_per_atom": 35}, "measured": ["Measured on MoS2 (P63/mmc): cohesive energy 5.18 eV per atom.", "Measured on MoS2 (molybdenite-2H, P63/mmc): cohesive energy 1488.1 kJ/mol (298 K, enthalpy of atomisation from thermochemical data).", "Measured on MoS2 (P63/mmc): cohesive energy 5.13 eV per atom (heats of formation).", "Measured on MoS2 (molybdenite, P63/mmc): density 5.06 g/cm³.", "Measured on MoS2 (hexagonal, molybdenite, P63/mmc): density 5.06 g/cm³ (288 K).", "Measured on MoS2 (P63/mmc): formation enthalpy -64.96 kcal/mol, or -0.939 eV/atom.", "Measured on MoS2 (molybdenite, P63/mmc): formation enthalpy -271.8 kJ/mol (298.15 K).", "Measured on MoS2 (2H, P63/mmc): formation enthalpy -276.14 kJ/mol (298 K).", "Measured on MoS2 (R3m): volume 17.68 Å³/atom (diffraction).", "Measured on MoS2 (R3m): volume 17.61 Å³/atom (diffraction)."], "notes_on_the_results": {"notes": ["Through its 6 S, Mo shares edges with 6 Mo.", "The strongest bonds, judged by their lengths, form layers, and the shortest contact between those is S–S at 3.43 Å.", "The crystal lies 293 meV per atom above another structure of this formula, a measured one (COD 1531960) in space group P6_3/mmc. That structure has a formation energy of −0.991 eV per atom and 18.1 Å³ per atom, and is listed with 6 atoms in its primitive cell. On its own mesh of k-points, that structure's gap is 1.0 eV in r²SCAN+rVV10.", "No lower state came from starting with parallel or opposed spins."]}, "run_times": {"relaxation_and_ground_state": ["r²SCAN+rVV10 single point, 7 runs: from 5 s (3 atoms, 196 k-points, spin-polarised) to 8 s (6 atoms, 363 k-points, spin-polarised, light settings) on 4 vCPUs (AMD EPYC), summing to 44 s.", "r²SCAN+rVV10 single point, 2 runs (6 atoms, 432 k-points, spin-polarised, light settings): 6 to 7 s each on 16 vCPUs (AMD EPYC).", "r²SCAN+rVV10 relaxation (3 atoms, 972 k-points, 8 steps): 11 s on 4 vCPUs (AMD EPYC).", "r²SCAN+rVV10 relaxation (3 atoms, 4,356 k-points, 7 steps): 10 s on 16 vCPUs (AMD EPYC).", "r²SCAN+rVV10 single point with band energies (3 atoms, 1,029 k-points, bands at 452 k-points): 6 s on 4 vCPUs (AMD EPYC).", "Together these used 10 vCPU-minutes."]}}